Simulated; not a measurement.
{"material": "amorphous BTaO₄ on monolayer WS₂", "family": "amorphous insulators on monolayer channels", "design": {"channel": "WS2", "host": "Ta", "guest": "B", "share": 0.5, "nitrogen": 0}, "what": "one cell of amorphous BTaO₄", "formula": "Ta18B18O72", "method": "Quenched from the melt with the learned potential PET-MAD, which also gave the vibrations, and relaxed with its cell in r²SCAN (our DFT code). The gap with vibrations is from one snapshot, so its difference from the gap at rest is noisy. A gap is at Γ. It passes over one filled level for every 20 anions, and up to as many empty ones that are spread over fewer than ten atoms. The optical permittivity is from r²SCAN in VASP.", "check_against_measurements": {"summary": "This method failed its check, against 20 barriers for holes by photoemission on MoS₂ and WS₂ of one or more layers. A change of insulator was 1.31 eV off (root mean square), where 0.5 was allowed and predicting no change gives 1.28. The values were 1.0 eV off, and the worst, one each of TiO₂ and ZnO, 2.5 eV. Three changes of channel on silica were 0.95 eV off, against 0.57. Six conduction edges by internal photoemission were from 0.4 eV too low to 1.4 eV too high. These figures are from before hydrogen was tethered to the anions in the melt. The channel's gap, which the barrier for electrons subtracts, is unchecked, as are the density, the permittivity and the bonds.", "properties": {}}, "caveats": ["By our own rule, a cell is partly crystallised if its cations' strongest Bragg peak is over half a perfect crystal's. Glassy ones have 0.15 to 0.4 of it, and some lie between.", "The hybrid's gaps of these glasses can miss those of real films by about 2 eV either way. Silica's is 9.9 eV against a measured 8.9 (Afanas'ev and Stesmans, 2000)."], "quench_ps": 13.8, "partly_crystallised": false, "density_g_cm3": 4.667, "optical_permittivity_zz": 2.996, "gap_ev": {"r2scan": 4.023, "hse06": 5.099, "dielectric_dependent_pbe0": 6.662, "dielectric_dependent_pbe0_with_vibrations": 6.567}, "cations": {"B": {"anions_around": 3.0, "median_bond_angstrom": 1.369}, "Ta": {"anions_around": 5.222, "median_bond_angstrom": 1.926}}, "largest_force_left_ev_angstrom": 0.022, "structure_from_learned_potential": {"lattice_angstrom": [[11.733, 0.0, 0.0], [0.0, 11.733, 0.0], [0.0, 0.0, 11.733]], "sites_fractional": [["Ta", 0.919, 0.1201, 0.9634], ["O", 0.3852, 0.8998, 0.0394], ["O", 0.3191, 0.137, 0.321], ["Ta", 0.0092, 0.7634, 0.4992], ["B", 0.6991, 0.903, 0.3101], ["Ta", 0.8165, 0.4563, 0.1814], ["O", 0.0586, 0.0059, 0.4954], ["Ta", 0.4527, 0.5141, 0.922], ["B", 0.7975, 0.0457, 0.4161], ["O", 0.8275, 0.8252, 0.8937], ["B", 0.8313, 0.9161, 0.8156], ["O", 0.9492, 0.1368, 0.6092], ["O", 0.773, 0.2783, 0.5466], ["B", 0.3203, 0.7277, 0.3601], ["B", 0.7591, 0.6344, 0.6156], ["B", 0.5606, 0.1673, 0.8096], ["Ta", 0.3234, 0.8181, 0.9108], ["O", 0.0174, 0.6557, 0.9861], ["B", 0.1418, 0.7844, 0.7342], ["O", 0.8935, 0.0087, 0.8387], ["O", 0.7947, 0.2101, 0.9482], ["O", 0.5416, 0.9006, 0.5887], ["O", 0.5505, 0.595, 0.0322], ["Ta", 0.7034, 0.8755, 0.5731], ["O", 0.1408, 0.4197, 0.2144], ["O", 0.7606, 0.3885, 0.0528], ["B", 0.4195, 0.0284, 0.7504], ["O", 0.1376, 0.4579, 0.4797], ["O", 0.6319, 0.253, 0.7846], ["O", 0.1609, 0.9586, 0.2915], ["O", 0.0339, 0.1847, 0.8676], ["O", 0.3277, 0.0275, 0.6815], ["O", 0.6147, 0.7234, 0.8044], ["O", 0.8577, 0.9937, 0.0588], ["Ta", 0.7863, 0.8543, 0.0706], ["O", 0.6392, 0.9155, 0.9993], ["O", 0.0691, 0.793, 0.3561], ["O", 0.1779, 0.782, 0.9755], ["O", 0.1059, 0.19, 0.3401], ["B", 0.4832, 0.3305, 0.4571], ["O", 0.5526, 0.4139, 0.5035], ["O", 0.7334, 0.5113, 0.8637], ["O", 0.34, 0.4731, 0.0399], ["O", 0.702, 0.8483, 0.2078], ["Ta", 0.1943, 0.0685, 0.4122], ["O", 0.5437, 0.1341, 0.921], ["O", 0.7513, 0.4229, 0.3333], ["O", 0.3429, 0.5162, 0.6163], ["O", 0.2763, 0.6509, 0.4348], ["B", 0.6504, 0.6172, 0.0823], ["O", 0.7257, 0.6929, 0.0222], ["O", 0.0017, 0.1716, 0.0929], ["B", 0.0875, 0.7262, 0.926], ["O", 0.6472, 0.8551, 0.4028], ["O", 0.925, 0.5688, 0.1405], ["Ta", 0.2989, 0.3938, 0.1699], ["O", 0.1052, 0.7902, 0.6225], ["O", 0.9521, 0.4103, 0.5344], ["O", 0.2245, 0.1442, 0.5551], ["O", 0.9188, 0.7708, 0.1183], ["O", 0.8356, 0.3383, 0.7682], ["O", 0.0675, 0.7362, 0.811], ["B", 0.3843, 0.5041, 0.7259], ["O", 0.5136, 0.0804, 0.1423], ["O", 0.6894, 0.7118, 0.5689], ["O", 0.8701, 0.8285, 0.5115], ["O", 0.7663, 0.9041, 0.7189], ["O", 0.743, 0.0231, 0.5161], ["Ta", 0.5099, 0.0003, 0.0049], ["Ta", 0.7111, 0.4061, 0.4835], ["Ta", 0.0757, 0.2683, 0.203], ["Ta", 0.7121, 0.3528, 0.8922], ["O", 0.0667, 0.3031, 0.7093], ["O", 0.5559, 0.3899, 0.9358], ["B", 0.2504, 0.1132, 0.6633], ["Ta", 0.4671, 0.9032, 0.4435], ["O", 0.3356, 0.4803, 0.3051], ["B", 0.9692, 0.0795, 0.5093], ["O", 0.7577, 0.0042, 0.3146], ["B", 0.9561, 0.6656, 0.0849], ["O", 0.4272, 0.9543, 0.8433], ["O", 0.6918, 0.5708, 0.1786], ["O", 0.256, 0.7811, 0.2784], ["B", 0.1022, 0.2164, 0.779], ["O", 0.5392, 0.2469, 0.3966], ["O", 0.4938, 0.5303, 0.7585], ["B", 0.0284, 0.4912, 0.503], ["O", 0.9305, 0.3478, 0.2214], ["O", 0.5135, 0.0223, 0.3548], ["O", 0.3179, 0.9534, 0.4595], ["O", 0.2456, 0.823, 0.764], ["O", 0.7583, 0.5254, 0.5726], ["O", 0.5012, 0.1092, 0.7277], ["O", 0.1999, 0.1566, 0.7593], ["Ta", 0.917, 0.2932, 0.6434], ["O", 0.9939, 0.6033, 0.4947], ["O", 0.4321, 0.7614, 0.3726], ["O", 0.4339, 0.2999, 0.1931], ["Ta", 0.2926, 0.4897, 0.4649], ["Ta", 0.4631, 0.1645, 0.2747], ["B", 0.1624, 0.8452, 0.3039], ["O", 0.3207, 0.4715, 0.8181], ["O", 0.8998, 0.0989, 0.4163], ["O", 0.2224, 0.2517, 0.1281], ["O", 0.3911, 0.6831, 0.9094], ["O", 0.3699, 0.3406, 0.4695], ["O", 0.8294, 0.6592, 0.7051], ["Ta", 0.7451, 0.6734, 0.8477]]}, "structure_after_r2scan": {"lattice_angstrom": [[11.919, 0.372, 0.171], [0.372, 11.65, -0.099], [0.171, -0.099, 11.811]], "sites_fractional": [["Ta", 0.9151, 0.1085, 0.9561], ["O", 0.3862, 0.9128, 0.0342], ["O", 0.3135, 0.1284, 0.3211], ["Ta", 0.0178, 0.8005, 0.515], ["B", 0.6978, 0.921, 0.3073], ["Ta", 0.8152, 0.4583, 0.1708], ["O", 0.055, 0.9838, 0.4876], ["Ta", 0.4447, 0.5142, 0.9324], ["B", 0.792, 0.055, 0.4159], ["O", 0.8155, 0.8185, 0.8875], ["B", 0.825, 0.91, 0.813], ["O", 0.9623, 0.1438, 0.5949], ["O", 0.8003, 0.294, 0.5277], ["B", 0.3549, 0.71, 0.3693], ["B", 0.7597, 0.6419, 0.6143], ["B", 0.5604, 0.1723, 0.8042], ["Ta", 0.3245, 0.8298, 0.9117], ["O", 0.0552, 0.6565, 0.016], ["B", 0.1326, 0.8054, 0.7588], ["O", 0.895, 0.9932, 0.8347], ["O", 0.7905, 0.2042, 0.9414], ["O", 0.5437, 0.9077, 0.5834], ["O", 0.5412, 0.6, 0.0332], ["Ta", 0.7055, 0.8919, 0.5715], ["O", 0.1184, 0.4076, 0.2169], ["O", 0.7648, 0.3934, 0.0408], ["B", 0.4279, 0.034, 0.741], ["O", 0.1412, 0.4828, 0.5005], ["O", 0.632, 0.254, 0.7803], ["O", 0.1778, 0.9317, 0.2906], ["O", 0.0259, 0.1676, 0.8572], ["O", 0.347, 0.0316, 0.6627], ["O", 0.6006, 0.729, 0.7945], ["O", 0.8499, 0.9888, 0.052], ["Ta", 0.7767, 0.8544, 0.0639], ["O", 0.6362, 0.9213, 0.9884], ["O", 0.0986, 0.7746, 0.376], ["O", 0.1889, 0.7987, 0.9923], ["O", 0.0973, 0.1677, 0.3262], ["B", 0.4927, 0.3196, 0.4468], ["O", 0.56, 0.4002, 0.4909], ["O", 0.7161, 0.5105, 0.8558], ["O", 0.3329, 0.4791, 0.0537], ["O", 0.6953, 0.8693, 0.2025], ["Ta", 0.1971, 0.0528, 0.4002], ["O", 0.5378, 0.1437, 0.9146], ["O", 0.7593, 0.4437, 0.3307], ["O", 0.3386, 0.4909, 0.632], ["O", 0.3255, 0.6397, 0.4553], ["B", 0.6401, 0.6207, 0.0786], ["O", 0.7094, 0.6965, 0.0177], ["O", 0.0026, 0.1552, 0.0814], ["B", 0.1056, 0.7355, 0.9507], ["O", 0.6585, 0.8663, 0.4006], ["O", 0.9238, 0.5599, 0.1261], ["Ta", 0.2769, 0.3929, 0.1719], ["O", 0.0858, 0.8176, 0.6547], ["O", 0.9617, 0.4427, 0.5659], ["O", 0.2122, 0.1231, 0.547], ["O", 0.9043, 0.7623, 0.1099], ["O", 0.8339, 0.3343, 0.7631], ["O", 0.0741, 0.7478, 0.8402], ["B", 0.3783, 0.4896, 0.7402], ["O", 0.5091, 0.0875, 0.1325], ["O", 0.708, 0.7273, 0.5581], ["O", 0.872, 0.8529, 0.511], ["O", 0.758, 0.912, 0.7201], ["O", 0.7336, 0.0415, 0.5155], ["Ta", 0.506, 0.0088, 0.9932], ["Ta", 0.7153, 0.4165, 0.4767], ["Ta", 0.0679, 0.2527, 0.1931], ["Ta", 0.7069, 0.3519, 0.8885], ["O", 0.0686, 0.2958, 0.7129], ["O", 0.5541, 0.388, 0.9455], ["B", 0.2499, 0.0981, 0.6525], ["Ta", 0.4767, 0.8962, 0.438], ["O", 0.3006, 0.4708, 0.3123], ["B", 0.9698, 0.0726, 0.5028], ["O", 0.7499, 0.0221, 0.3139], ["B", 0.9621, 0.6597, 0.0849], ["O", 0.4275, 0.9645, 0.8363], ["O", 0.6851, 0.5731, 0.1717], ["O", 0.2817, 0.7504, 0.2899], ["B", 0.0974, 0.1997, 0.7733], ["O", 0.5451, 0.2328, 0.3807], ["O", 0.485, 0.5178, 0.7688], ["B", 0.034, 0.523, 0.533], ["O", 0.9202, 0.3349, 0.2078], ["O", 0.505, 0.01, 0.3382], ["O", 0.3238, 0.9385, 0.4521], ["O", 0.2338, 0.8479, 0.7785], ["O", 0.7424, 0.5319, 0.5767], ["O", 0.507, 0.1134, 0.7224], ["O", 0.1946, 0.1337, 0.751], ["Ta", 0.9266, 0.304, 0.6402], ["O", 0.0018, 0.6375, 0.5298], ["O", 0.4612, 0.7492, 0.3709], ["O", 0.4108, 0.2975, 0.2001], ["Ta", 0.2961, 0.4839, 0.4775], ["Ta", 0.4559, 0.1593, 0.2707], ["B", 0.1859, 0.8181, 0.3152], ["O", 0.3169, 0.4655, 0.8357], ["O", 0.8987, 0.0875, 0.4142], ["O", 0.2145, 0.2464, 0.1192], ["O", 0.3847, 0.686, 0.9058], ["O", 0.3804, 0.3327, 0.4643], ["O", 0.8202, 0.6571, 0.7088], ["Ta", 0.7262, 0.6736, 0.8445]]}, "run_times": ["r²SCAN and HSE06 on the channel in our DFT code, 2 runs (3 to 12 atoms): 22 to 28 s each on 16 vCPUs (AMD EPYC, Intel Xeon).", "melt, quench and vibrations of the glass with PET-MAD, 6 runs (108 atoms): 2,777 to 2,928 s each on 4 vCPUs (AMD EPYC).", "r²SCAN relaxation of the glass in our DFT code, 6 runs (108 atoms): 196 to 463 s each on 16 vCPUs (AMD EPYC).", "levels of the glass in our DFT code, once with HSE06 and twice with dielectric-dependent PBE0, 6 runs (108 atoms): 207 to 938 s each on 16 vCPUs (AMD EPYC).", "melt and quench of the film with PET-MAD, 16 runs (132 atoms): 1,993 to 2,353 s each on 4 vCPUs (AMD EPYC).", "relaxation of the sheet on the film with PET-MAD and D3, 16 runs (168 atoms): 502 to 789 s each on 4 vCPUs (AMD EPYC).", "r²SCAN+rVV10 relaxation of the stack in our DFT code, 16 runs (168 atoms): 70 to 147 s each on 16 vCPUs (AMD EPYC, Intel Xeon)."]}